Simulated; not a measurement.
{"formula": "Pd8ZnAl2", "space_group": "C2/m", "property": "optical response and colour of a metal", "method": {"name": "r²SCAN", "program": "dft", "known_error": "In our tests on 21 metals, its reflectance near 633 nm missed the measured one by 4 percentage points in the median, but by 19 to 28 in copper, TiN and AuAl₂, and in an earlier test by 38 in VN."}, "notes": ["The spectrum is that of independent particles, without local fields or spin–orbit coupling. The free electrons' damping isn't calculated, but taken as 0.1 eV. The transitions between bands are smeared by 0.1 eV, and their lifetimes, which would smooth peaks and dips, are left out.", "A reflectance is a flat surface's at normal incidence, and the colour is that of its mirror reflection in daylight. They and ε are means over polarisations. The film is free-standing and has that mean ε, and the sunlight is AM1.5G. The sphere is far smaller than the wavelength, and a value for a range is a mean over photon energy.", "The lowest plasmon is taken as the first energy at which ε₁ rises through zero with an ε₂ under 2, or under 5 if that zero is sharp."], "structure": {"cell": {"a": 13.468, "b": 4.071, "c": 6.159, "beta": 108.66}, "sites": [["Pd", "4i", 0.1039, 0, 0.4656], ["Pd", "4i", 0.1753, 0, 0.9313], ["Pd", "4i", 0.3443, 0, 0.7803], ["Pd", "4i", 0.4598, 0, 0.2657], ["Zn", "2a", 0, 0, 0], ["Al", "4i", 0.2831, 0, 0.3421]], "relaxed_in": "r²SCAN", "starting_structure": "a calculated one from the Alexandria database"}, "values": {"unscreened_plasma_energy_of_free_electrons_eV": 5.07, "least_unscreened_plasma_energy_over_polarisations_eV": 4.52, "polarisation_of_plasmon_and_onset": "in the direction in which the crystal conducts best", "lowest_plasmon_eV": null, "interband_onset_eV": null, "reflectance_percent": {"450 nm": 55, "550 nm": 58, "633 nm": 62, "650 nm": 62}, "permittivity_at_633_nm": {"ε1": -7.7, "ε2": 17}, "interband_ε2": {"0.5 eV": 60, "0.75 eV": 33, "1 eV": 30, "1.25 eV": 29, "1.5 eV": 23, "2 eV": 17, "3 eV": 10, "5 eV": 5.3}, "plasmonic_quality_−ε1/ε2_at_633_nm": 0.44, "colour_CIELAB": {"L*": 81, "a*": 1, "b*": 4, "C*": 4}, "sunlight_absorbed_by_an_opaque_piece_percent": 35, "daylight_through_a_10_nm_film_percent": 27, "width_of_hyperbolic_range_eV": 0.0, "absorption_of_a_small_sphere_in_water_um2_per_um3": {"400 to 700 nm": 20, "700 to 1350 nm": 5.0}, "mean_interband_ε2_from_800_to_2500_nm": 32}, "ground_state": {"method": "r²SCAN", "program": "dft", "energy_above_hull_meV_per_atom": 27, "magnetic_order": "none"}, "notes_on_the_results": {"notes": ["The free electrons' plasma energy is 5.07 eV (5.7 at 20° from a, 5.0 at 39° from c and 4.5 along b). The plasmon is given for light polarised in the direction in which the crystal conducts best. That polarisation's ε₁ first rises through zero at 5.92 eV, but with an ε₂ of 4.1 that is too damped to count as a plasmon. With such a loss a zero counts only if its width is under a fifth of its energy, and this one's width is 4.05 eV. That polarisation has no plasmon up to 24 eV.", "For light polarised in the direction in which the crystal conducts best, the ε₂ of the transitions between bands is already over 1 at 0.3 eV, the lowest energy that is looked at, so no onset is given.", "At 633 nm, depending on the polarisation, the reflectance runs from 60 to 62%, a contrast of 2 points.", "The absorption of a small sphere of it in water has no strong, clear peak between 0.5 and 5 eV, but rises to 76 μm² per μm³ by 5 eV. The sphere's plasmon needs ε₁ near −3.5 and a small ε₂.", "From 5.89 eV to 6.65 eV, ε₁ is negative for one polarisation and positive for another, and that is the widest of several such stretches. But to count as hyperbolic it has to be larger in size than ε₂ in both, and no such range is 0.05 eV wide. Within that stretch it comes nearest at 6.29 eV, where ε is −0.30 + 4.0i at 41° from c and 0.32 + 4.2i at 23° from a."]}, "run_times": {"this_property": ["r²SCAN single point with independent-particle optics (11 atoms, 432 k-points, 174 bands, k·p interpolation between the k-points): 2.0 min on 16 vCPUs (Intel Xeon)."]}}